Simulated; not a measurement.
{"formula": "Y2CuZn3", "space_group": "Pmm2", "property": "optical response and colour of a metal", "method": {"name": "r²SCAN", "program": "dft", "known_error": "In our tests on 21 metals, its reflectance near 633 nm missed the measured one by 4 percentage points in the median, but by 19 to 28 in copper, TiN and AuAl₂, and in an earlier test by 38 in VN."}, "notes": ["The spectrum is that of independent particles, without local fields or spin–orbit coupling. The free electrons' damping isn't calculated, but taken as 0.1 eV. The transitions between bands are smeared by 0.1 eV, and their lifetimes, which would smooth peaks and dips, are left out.", "A reflectance is a flat surface's at normal incidence, and the colour is that of its mirror reflection in daylight. They and ε are means over polarisations. The film is free-standing and has that mean ε, and the sunlight is AM1.5G. The sphere is far smaller than the wavelength, and a value for a range is a mean over photon energy. The dip is the lowest clear local minimum from 390 to 750 nm, and its place is only rough.", "The lowest plasmon is taken as the first energy at which ε₁ rises through zero with an ε₂ under 2, or under 5 if that zero is sharp. The strongest peak of energy loss can lie far higher. Over 8 eV ε₁ often grazes zero, so the plasmon can be many eV wide, and another zero could have counted. Its energy hasn't been tested against measurement."], "structure": {"cell": {"a": 3.543, "b": 4.36, "c": 7.585}, "sites": [["Y", "1a", 0, 0, 0], ["Y", "1b", 0, 0.5, 0.4837], ["Cu", "1c", 0.5, 0, 0.3256], ["Zn", "1c", 0.5, 0, 0.6567], ["Zn", "1d", 0.5, 0.5, 0.1587], ["Zn", "1d", 0.5, 0.5, 0.8235]], "relaxed_in": "r²SCAN", "starting_structure": "a calculated one from the Alexandria database"}, "values": {"unscreened_plasma_energy_of_free_electrons_eV": 4.93, "least_unscreened_plasma_energy_over_polarisations_eV": 4.49, "polarisation_of_plasmon_and_onset": "along a", "lowest_plasmon_eV": 12.91, "interband_onset_eV": null, "reflectance_percent": {"450 nm": 38, "550 nm": 67, "633 nm": 71, "650 nm": 72}, "permittivity_at_633_nm": {"ε1": -9.9, "ε2": 9.8}, "dip_in_reflectance": {"wavelength_nm": 400, "reflectance_percent": 27}, "interband_ε2": {"0.5 eV": 76, "0.75 eV": 49, "1 eV": 26, "1.25 eV": 21, "1.5 eV": 14, "2 eV": 9.0, "3 eV": 4.5, "5 eV": 8.6}, "plasmonic_quality_−ε1/ε2_at_633_nm": 1.0, "colour_CIELAB": {"L*": 85, "a*": -4, "b*": 26, "C*": 26}, "sunlight_absorbed_by_an_opaque_piece_percent": 32, "daylight_through_a_10_nm_film_percent": 46, "width_of_hyperbolic_range_eV": 0.0, "absorption_of_a_small_sphere_in_water_um2_per_um3": {"400 to 700 nm": 36, "700 to 1350 nm": 4.6}, "mean_interband_ε2_from_800_to_2500_nm": 34}, "ground_state": {"method": "r²SCAN", "program": "dft", "energy_above_hull_meV_per_atom": 19, "magnetic_order": "none"}, "notes_on_the_results": {"notes": ["The free electrons' plasma energy is 4.93 eV (5.6 along a, 4.5 along b and 4.6 along c). The plasmon is given for light polarised along a, where the crystal conducts best. That polarisation's ε₁ first rises through zero at 4.02 eV, but with an ε₂ of 5.4 that is too damped to count as a plasmon. The lowest zero that is sharp, or has little loss, is the plasmon at 12.91 eV.", "Up to 8 eV, the mean ε₂ of the transitions between bands has a local peak of 10 at 4.5 eV. For light polarised along a, the ε₂ of the transitions between bands is already over 1 at 0.3 eV, the lowest energy that is looked at, so no onset is given. A clear window, in which it stays under 1 just above the plasmon, is looked for only where the plasmon lies under 5 eV.", "At 633 nm, by axis, ε is −9.1 + 17i along a, −11 + 6.2i along b and −9.9 + 6.3i along c. Depending on the polarisation, it reflects 64% along a, 76% along b and 74% along c, a contrast of 12 points.", "Between 0.5 and 5 eV, a small sphere of it in water absorbs with its most prominent peak at 2.51 eV, where its cross-section for each volume is 59 μm² per μm³ and ε is −3.2 + 3.7i for the polarisation that absorbs most. The sphere's plasmon needs ε₁ near −3.5 and a small ε₂.", "From 2.81 eV to 4.01 eV, ε₁ is negative for one polarisation and positive for another, and that is the widest of several such stretches. But to count as hyperbolic it has to be larger in size than ε₂ in both, and no such range is 0.05 eV wide. Within that stretch it comes nearest at 2.97 eV, where ε is −2.8 + 7.0i along a, 0.67 + 3.4i along b and 1.4 + 3.4i along c."]}, "run_times": {"this_property": ["r²SCAN single point with independent-particle optics (6 atoms, 504 k-points, 252-point k-mesh for the optics, 87 bands, k·p interpolation between the k-points): 83 s on 4 vCPUs (AMD EPYC)."]}}